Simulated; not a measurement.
{"formula": "CoNi2RhIr", "space_group": "P2_1/m", "property": "Mössbauer parameters", "of": {"nucleus": "193Ir"}, "method": {"name": "r²SCAN", "program": "dft", "known_error": "These runs use the DFT code's usual PAW data, as the ground state did."}, "notes": ["The hyperfine field rests on the calculated magnetic order, leaves out its orbital and dipolar parts, which can be as large, and isn't given as a value. It has hardly been tested at this nucleus, and may be several times off.", "Spin–orbit coupling is left out, which can move the gradients at and beside Ir. In our tests it moved some heavy elements' by next to nothing, and Bi's in Bi₂Se₃ by over half.", "The gradients are those of the magnetic state, whose order, uneven filling of the orbitals or slight distortion can give a site a gradient or an asymmetry that the structure's symmetry forbids.", "The remaining notes are on the crystal's structure and ground state.", "r²SCAN puts the magnetic metals Cr, Fe and Co too low in energy beside many of their compounds, so one that has been made can seem unstable, most of all where that element is among its competing phases.", "r²SCAN can give a metal moments that are too large, or that the real one lacks, and can choose the wrong order."], "values": {"sites": {"Ir": {"isomer_shift_mm_per_s": 0.69, "quadrupole_splitting_mm_per_s": 0.74, "Vzz_1e21_V_per_m2": 4.76, "asymmetry": 0.2, "Vzz_axis": "at 63° to its shortest bond (to Ni)", "contact_hyperfine_field_T": null}}}, "structure": {"cell": {"a": 5.598, "b": 3.721, "c": 5.859, "beta": 91.38}, "sites": [["Co", "2e", 0.1396, 0.25, 0.0449], ["Ni", "2e", 0.7606, 0.25, 0.2502], ["Ni", "2e", 0.9567, 0.25, 0.6551], ["Rh", "2e", 0.338, 0.25, 0.4501], ["Ir", "2e", 0.553, 0.25, 0.8521]], "relaxed_in": "r²SCAN", "starting_structure": "a calculated one from the Alexandria database"}, "ground_state": {"method": "r²SCAN", "program": "dft", "energy_above_hull_meV_per_atom": 43, "magnetic_order": "ferromagnetic"}, "notes_on_the_results": {"notes": ["The parameters are for atoms at rest. Velocities are for the γ ray of 73 keV. The splitting has the sign of eQVzz, for the ground level's tabulated quadrupole moment Q of +751 mb (Stone, IAEA, INDC(NDS)-0833, 2021).", "At Ir the calculation gives a contact hyperfine field of −58.8 T, counted as positive along the crystal's net spin moment.", "By Löwdin's projections in the DFT code, Ir's d orbitals hold 7.97 electrons, and dxy + dx²−y² − (dxz + dyz)/2 − dz² is −0.06, with z along the axis of Vzz. These counts move charge from anions to cations, so they compare only between sites with like neighbours, and to about 0.03 electron. A positive imbalance makes Vzz more positive, but uneven p orbitals, which aren't counted, often outweigh it.", "The isomer shift is against Ir metal, from the density at the nucleus by a straight line that is fitted to the measured shifts of 7 sites. So few sites make the known error itself unsure, and five of them are complex ions, which we calculated in salts of our own choice."]}, "run_times": {"this_property": ["r²SCAN single point with electric field gradients (10 atoms, 3,150 k-points, spin-polarised): 4.9 min on 16 vCPUs (Intel Xeon).", "r²SCAN single point with electric field gradients on a coarser k-mesh as a check (10 atoms, 1,512 k-points, spin-polarised): 2.9 min on 16 vCPUs (Intel Xeon).", "r²SCAN single point (10 atoms, 720 k-points, spin-polarised): 62 s on 16 vCPUs (AMD EPYC).", "Together these used 2.3 vCPU-hours."]}}